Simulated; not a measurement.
{"formula": "HgBiSb", "space_group": "C2/m", "property": "band gap", "method": {"name": "HSE06, without phonons or spin–orbit coupling, but for the values that name the coupling", "program": "dft", "known_error": "In our tests HSE06 closed several narrow gaps, of up to 0.3 eV, and an optical one of 0.75 eV. A zero can also be false where the real crystal has a lower symmetry."}, "values": {"band_gap_eV": 0.0, "band_gap_with_spin_orbit_eV": 0.0}, "structure": {"cell": {"a": 6.333, "b": 6.272, "c": 9.143, "beta": 91.08}, "sites": [["Hg", "4i", 0.2505, 0, 0.0137], ["Bi", "4i", 0.2221, 0, 0.6798], ["Sb", "4i", 0.2519, 0, 0.3338]], "relaxed_in": "r²SCAN+rVV10", "starting_structure": "a calculated one from the Alexandria database"}, "ground_state": {"method": "r²SCAN+rVV10", "program": "dft", "energy_above_hull_meV_per_atom": 61, "band_gap_eV": 0.0, "band_gap_with_spin_orbit_eV": 0.0, "magnetic_order": "none"}, "notes_on_the_results": {"notes": ["When HSE06 is made self-consistent with spin–orbit coupling, there is still no gap.", "The remaining notes are on the crystal's structure and ground state.", "Spin–orbit coupling takes the ground state's density of states at the Fermi level from 0.22 to 0.29 per eV per atom."]}, "run_times": {"this_property": ["HSE06 single point with band energies (6 atoms, 72 k-points, bands at 10 k-points): 3.3 min on 16 vCPUs (Intel Xeon).", "r²SCAN+SOC single point with band energies (6 atoms, 144 k-points, with a search for the band edges over many further k-points): 21 s on 16 vCPUs (AMD EPYC).", "HSE06+SOC single point with band energies (6 atoms, 72 k-points, bands at 4 k-points): 49 min on 16 vCPUs (AMD EPYC).", "r²SCAN single point, 2 runs (6 atoms): 7 s (50 k-points) and 30 s (486 k-points) on 4 vCPUs (AMD EPYC).", "r²SCAN single point with band energies, 2 runs (6 atoms, 300 k-points): 12 s (bands at 320 k-points) and 25 s (bands at 1,100 k-points) on 16 vCPUs (AMD EPYC).", "r²SCAN single point with band energies, 2 runs (6 atoms, 300 k-points): 20 s (bands at 22 k-points) and 21 s (bands at 30 k-points) on 4 vCPUs (AMD EPYC).", "Together these used 14 vCPU-hours."]}}